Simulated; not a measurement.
{"formula": "Na5LiNi2(CO3)2(PO4)2", "space_group": "Pm", "property": "relaxed structure and formation energy", "method": {"name": "r²SCAN+U (U = 2.4 eV on Ni)", "program": "dft", "known_error": "On oxides and halides with a U in our tests, it missed measured formation enthalpies by 0.03 eV per atom and volumes by 1% on average. Its competing phases and elements may have used any of our builds. Put on one zero, their energies agreed within 0.13 meV per atom in nine of ten, but about one magnetic run in fifty ended in another state."}, "notes": ["A learned potential took the relaxation's first steps, and DFT finished it. No distortion of lower symmetry was looked for, except any that an order of spins or orbitals brings, so the crystal may be unstable against one.", "The hull is built from a list of measured and predicted phases of these elements, in the same method. Most of those were relaxed by a learned potential and then loosely by DFT, which in a few left the potential's cell as it was.", "The energies of the metals with a U, and of O₂, F₂ and Cl₂, each have a shift that is fitted to measured formation enthalpies.", "A label such as Na1 counts that element's sites, in the structure's order.", "The relaxed crystal is itself among the listed phases, one from the Materials Project.", "Its gap is called direct or indirect in the zone of the magnetic cell, which is twice as large as the crystal's primitive cell and folds its bands.", "In our tests on oxides of divalent Mn or Ni, the gap in r²SCAN with a U was mostly too narrow, by up to 1.8 eV.", "r²SCAN+U can choose the wrong magnetic order, or give one to a crystal that really has none."], "values": {"formation_energy_eV_per_atom": -2.119, "energy_above_hull_meV_per_atom": 13, "band_gap_eV": 4.05, "gap_is_direct": true, "least_direct_gap_eV": 4.05, "density_g_per_cm3": 3.13, "volume_Å3_per_atom": 11.21, "magnetic_order": "antiferromagnetic", "kind_of_order_is_decided_in_this_method": true, "net_moment_μB_per_formula_unit": 0.0, "dimensions_of_bonding": 3, "is_polar": true, "nearest_neighbours_Å": {"C–O": 1.27, "P–O": 1.53, "Li–O": 2.0, "Ni–O": 2.01, "Na–O": 2.24}, "neighbours": {"Na1": "6 O at 2.24 to 2.70 Å", "Na2": "7 O at 2.28 to 2.78 Å", "Na3": "7 O (5 at 2.28 to 2.40 and 2 at 2.80 to 2.89 Å) [1 more O at 3.46 Å]", "Li": "4 O (1 at 2.00, 1 at 2.09 and 2 at 2.15 Å) [LiO₄, with angles of 69, 99, 124 and 126°]", "Ni1": "6 O at 2.02 to 2.17 Å [NiO₆ octahedron, angles 62 to 112°]", "Ni2": "6 O (5 at 2.01 to 2.08 and 1 at 2.45 Å) [NiO₆ octahedron, uneven bonds, angles 59 to 111°]", "C1 and C2": "3 O at 1.27 to 1.30 Å", "P1 and P2": "4 O at 1.53 to 1.55 Å", "O1": "1 C at 1.29 Å, 1 Ni at 2.17 Å and 3 Na (2 at 2.33 and 1 at 2.57 Å)", "O2, O5, O7 and O9": "1 P at 1.53 to 1.55 Å, 1 Ni at 2.01 to 2.03 Å (P–O–Ni 128 to 143°) and 2 Na at 2.28 to 2.41 Å", "O3": "1 C at 1.27 Å and 4 Na (2 at 2.28, 1 at 2.38 and 1 at 2.70 Å)", "O4": "1 C at 1.29 Å, 1 Ni at 2.09 Å and 3 Na (1 at 2.24 and 2 at 2.67 Å)", "O6": "1 C at 1.28 Å, 1 Li at 2.00 Å and 2 Na at 2.33 Å", "O8": "1 C at 1.30 Å, 1 Ni at 2.04 Å (C–O–Ni 100°) and 2 Na at 2.34 Å", "O10": "1 C at 1.29 Å, 1 Li at 2.09 Å, 1 Ni at 2.45 Å and 2 Na at 2.89 Å", "O11": "1 P at 1.55 Å, 1 Ni at 2.11 Å, 1 Li at 2.15 Å and 2 Na at 2.42 and 2.78 Å", "O12": "1 P at 1.55 Å, 1 Ni at 2.08 Å (P–O–Ni 135°) and 3 Na (1 at 2.38, 1 at 2.40 and 1 at 2.80 Å)"}, "shortest_distances_of_other_pairs_Å": {"Ni–C": 2.49, "Na–C": 2.83, "Na–P": 2.89, "Na–Ni": 3.01, "Na–Na": 3.2, "Na–Li": 3.29, "Li–Ni": 3.9}, "lowest_mixture_of_other_formulas": [{"formula": "Na3Ni(CO3)(PO4)", "space_group": "P2_1/m", "share_of_atoms": 0.833, "formation_energy_eV_per_atom": -2.115}, {"formula": "Li3PO4", "space_group": "Pmn2_1", "share_of_atoms": 0.103, "formation_energy_eV_per_atom": -2.662, "structure_is_from": "the Materials Project"}, {"formula": "NiCO3", "space_group": "R-3c", "share_of_atoms": 0.064, "formation_energy_eV_per_atom": -1.506, "structure_is_from": "the Materials Project"}], "energy_above_that_mixture_meV_per_atom": 13}, "structure": {"cell": {"a": 5.084, "b": 6.598, "c": 8.695, "beta": 92.28}, "sites": [["Na", "1a", 0, 0, 0], ["Na", "2c", 0.0291, 0.2572, 0.6507], ["Na", "2c", 0.5114, 0.2435, 0.1865], ["Li", "1b", 0.5465, 0.5, 0.8111], ["Ni", "1a", 0.5506, 0, 0.5727], ["Ni", "1b", 0.9872, 0.5, 0.2635], ["C", "1a", 0.4909, 0, 0.8558], ["C", "1b", 0.0706, 0.5, 0.9699], ["P", "1a", 0.0505, 0, 0.3327], ["P", "1b", 0.4869, 0.5, 0.505], ["O", "1a", 0.2864, 0, 0.763], ["O", "1a", 0.3524, 0, 0.3659], ["O", "1a", 0.4685, 0, 0.0013], ["O", "1a", 0.7186, 0, 0.7955], ["O", "1a", 0.9133, 0, 0.486], ["O", "1b", 0.1565, 0.5, 0.8334], ["O", "1b", 0.1864, 0.5, 0.4692], ["O", "1b", 0.2377, 0.5, 0.0863], ["O", "1b", 0.6277, 0.5, 0.3526], ["O", "1b", 0.8224, 0.5, 0.9952], ["O", "2c", 0.562, 0.3158, 0.6078], ["O", "2c", 0.9744, 0.1868, 0.2329]], "relaxed_in": "r²SCAN+U (U = 2.4 eV on Ni)", "before_relaxation": {"source": "a calculated one from the Materials Project", "space_group": "Pm", "cell": {"a": 5.175, "b": 6.71, "c": 8.773, "beta": 92.55}, "sites": [["Na", "1a", 0, 0, 0], ["Na", "2c", 0.0297, 0.2589, 0.6488], ["Na", "2c", 0.5106, 0.2424, 0.1874], ["Li", "1b", 0.5461, 0.5, 0.8112], ["Ni", "1a", 0.5502, 0, 0.5725], ["Ni", "1b", 0.9882, 0.5, 0.2647], ["C", "1a", 0.488, 0, 0.8553], ["C", "1b", 0.0688, 0.5, 0.9694], ["P", "1a", 0.0468, 0, 0.3334], ["P", "1b", 0.4911, 0.5, 0.5045], ["O", "1a", 0.2871, 0, 0.76], ["O", "1a", 0.3462, 0, 0.3678], ["O", "1a", 0.4621, 0, 0.0005], ["O", "1a", 0.7153, 0, 0.7971], ["O", "1a", 0.9093, 0, 0.4859], ["O", "1b", 0.1571, 0.5, 0.8338], ["O", "1b", 0.1933, 0.5, 0.4675], ["O", "1b", 0.233, 0.5, 0.0876], ["O", "1b", 0.6317, 0.5, 0.3526], ["O", "1b", 0.8221, 0.5, 0.9926], ["O", "2c", 0.5648, 0.3169, 0.6072], ["O", "2c", 0.9721, 0.1856, 0.2336]]}}, "notes_on_the_results": {"notes": ["Through its 6 O, Na1 shares edges with 6 Na, 2 C and 1 P, and corners with 2 Na (Na–O–Na 179°) and 4 Ni. Through its 7 O, Na2 shares faces with 1 Na and 1 Ni, edges with 2 Na, 1 Li, 1 Ni and 1 P, and corners with 2 Na, 1 Li, 1 Ni, 3 C and 2 P. Through its 7 O, Na3 shares faces with 1 Na and 1 Ni, edges with 3 Na, 1 Ni and 1 P, and corners with 2 Na, 1 Li, 1 Ni, 3 C and 2 P. Through its 4 O, Li shares edges with 2 Na and 1 P, and corners with 4 Na, 3 Ni and 2 C. Through its 6 O, Ni1 shares faces with 2 Na, edges with 2 Na and 1 C, and corners with 4 Na, 2 Li and 4 P. Through its 6 O, Ni2 shares faces with 2 Na, edges with 2 Na and 1 C, and corners with 4 Na, 1 Li and 4 P. Through its 3 O, C1 shares edges with 2 Na and 1 Ni, and corners with 6 Na. Through its 3 O, C2 shares an edge with 1 Ni, and corners with 6 Na and 2 Li. Through its 4 O, P1 shares edges with 3 Na, and corners with 4 Na and 4 Ni. Through its 4 O, P2 shares edges with 2 Na and 1 Li, and corners with 4 Na and 4 Ni.", "The formation energy is relative to bcc Na, bcc Li, Ni's fitted energy, graphite, black P (measured enthalpies usually start from red P or else from white P, which lies higher) and O₂'s fitted energy.", "Another structure of this formula, one from the Materials Project in space group P1, is level with the crystal, and has nearly the same volume.", "Occupations of the d shells' natural orbitals, out of 1 for each spin, with U = 2.4 eV on Ni: Ni1, majority 1.00 × 5 and minority 1.00 × 3, 0.14, 0.12; Ni2, majority 1.00 × 5 and minority 1.00 × 3, 0.14, 0.11."]}, "run_times": {"relaxation_and_ground_state": ["The learned potential PET-OMat, first guess at the structure, which DFT may not use (26 atoms): 15 s on 4 vCPUs (AMD EPYC).", "r²SCAN+U single point, 17 runs (spin-polarised): from 15 s (26 atoms, 36 k-points, light settings) to 2.0 min (52 atoms, 72 k-points) on 16 vCPUs (Intel Xeon), summing to 8.5 min.", "r²SCAN+U single point (26 atoms, 36 k-points, light settings): 29 s on 4 vCPUs (Intel Xeon).", "r²SCAN+U relaxation (26 atoms, 36 k-points, spin-polarised, 7 steps): 25 s on 16 vCPUs (AMD EPYC).", "r²SCAN+U single point with band energies, 2 runs (52 atoms, 72 k-points, spin-polarised): 3.8 min (bands at 46 k-points) and 5.2 min (bands at 77 k-points) on 16 vCPUs (Intel Xeon).", "Together these used 4.8 vCPU-hours."]}}